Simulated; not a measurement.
{"formula": "EuGa2Se4", "space_group": "Fddd", "property": "relaxed structure and ground state", "method": {"name": "vdW-DF3-opt2", "program": "VASP 6.6.1", "in_general": "The crystal is relaxed with density functional theory in VASP, a plane-wave PAW code, using vdW-DF3-opt2, a nonlocal van der Waals functional, with spin. DFT starts from a learned potential's guess (PET-MAD or PET-OMat) where that lies near the starting structure, and from the starting structure too where the guess goes far. A few collinear magnetic orders are tried wherever a moment survives, and the relaxation keeps the starting symmetry unless such an order lowers it. All this is at 0 K, for perfectly ordered crystals, without zero-point energy, spin–orbit coupling or a Hubbard U. VASP gives the energies, forces and stresses, and our own optimiser moves the atoms and the cell, with the stress corrected for the finite cutoff.", "caveats": ["The ground state's runs didn't search the filling of the open d or f shell, so a state of lower energy, perhaps with a gap, may have been missed."]}, "caution": "Some of these results are doubtful; see the notes after them.", "values": {"volume_Å3_per_atom": 25.81, "density_g_per_cm3": 5.58, "formation_energy_eV_per_atom": -1.021, "band_gap_eV": 0.0, "magnetic_order": "ferrimagnetic", "net_spin_moment_μB_per_formula_unit": 0.0, "largest_atomic_spin_moment_μB": 6.8}, "structure": {"origin_choice": 2, "cell": {"a": 12.824, "b": 21.153, "c": 21.315}, "sites": [["Eu", "8a", 0.125, 0.125, 0.125], ["Eu", "8b", 0.125, 0.125, 0.625], ["Eu", "16g", 0.125, 0.125, 0.373], ["Ga", "32h", 0.0848, 0.3044, 0.2497], ["Ga", "32h", 0.1236, 0.2607, 0.7505], ["Se", "32h", 0.0013, 0.2501, 0.3384], ["Se", "32h", 0.0013, 0.2503, 0.6622], ["Se", "32h", -0.0044, 0.3424, 0.4988], ["Se", "32h", 0.0163, 0.0852, 0.7512]], "relaxed_in": "vdW-DF3-opt2", "starting_structure": "a measured one from the Crystallography Open Database", "before_relaxation": {"space_group": "Fddd", "origin_choice": 2, "cell": {"a": 12.736, "b": 21.336, "c": 21.579}, "sites": [["Eu", "8a", 0.125, 0.125, 0.125], ["Eu", "8b", 0.125, 0.125, 0.625], ["Eu", "16g", 0.125, 0.125, 0.3731], ["Ga", "32h", 0.0842, 0.3044, 0.2498], ["Ga", "32h", 0.1233, 0.2614, 0.7506], ["Se", "32h", 0.0012, 0.2502, 0.3352], ["Se", "32h", 0.0014, 0.2502, 0.665], ["Se", "32h", 0.0008, 0.3432, 0.4986], ["Se", "32h", 0.0148, 0.0813, 0.751]]}}, "measured": ["Measured at an unlisted temperature: a = 12.736 Å, b = 21.336 Å and c = 21.579 Å (Revue de Chimie Minerale 18, 277, 1981; COD 1537039). The relaxed volume is 1.4% smaller. In the measured cell, the relaxed fractional coordinates put every atom within 0.09 Å of its measured place."], "notes_on_the_results": {"notes": ["Relaxed EuGa₂Se₄: space group Fddd, 56 atoms in the primitive cell, 25.81 Å³ per atom, 5.58 g/cm³", "Neighbours: Eu1, Eu2 and Eu3 have 8 Se at 3.14 to 3.21 Å. Ga1 and Ga2 have 4 Se at 2.41 to 2.47 Å [GaSe₄, with angles of 99 to 123°]. Se1 and Se2 have 2 Ga at 2.46 to 2.47 Å (80 to 81° apart) and 2 Eu at 3.17 to 3.21 Å. Se3 and Se4 have 2 Ga at 2.41 to 2.47 Å (108 to 109° apart) and 2 Eu at 3.14 to 3.15 Å. The shortest Ga–Ga distance is 3.17 Å and Eu–Ga 3.92 Å.", "Formation energy: −1.021 eV per atom, from bcc Eu (space group Im-3m, antiferromagnetic in vdW-DF3-opt2), α-Ga (space group Cmce) and trigonal Se (space group P3_121).", "Magnetism: undecided, since a doubled cell would be over our limit of 80 atoms, and so no order that alternates from cell to cell was tried. The results here are for the lowest order that was found without doubling the cell, which is ferrimagnetic, with no net moment. There too, the lowest states are too close to rank with confidence. Its opposed Eu moments are equal, as in an antiferromagnet, and it counts as ferrimagnetic only because no symmetry relates their sites. Spins are opposed in all of the Eu1–Eu3 pairs at 5.29 Å and in all of the Eu2–Eu3 pairs at 5.37 Å. The pairs that Se bridges at over 140° are Eu–Se–Eu at 6.18 Å (150 to 152°), all opposed. The moments within atomic spheres, whose radii are about 0.4 of each atom's shortest bond and so grow with it, are Eu1 6.80, Eu2 6.80, Eu3 −6.80 μB.", "This is the lowest state found from seven collinear starts. On the structure relaxed from parallel spins, rougher runs with fewer k-points give the states these energies in meV per Eu, by the share of pairs that are opposed: this order (all of Eu1–Eu3 at 5.29 Å, all of Eu2–Eu3 at 5.37 Å, all of Eu1–Eu3 at 6.18 Å and all of Eu2–Eu3 at 6.18 Å), −1.2; all of Eu1–Eu3 at 5.29 Å, all of Eu2–Eu3 at 5.37 Å, none of Eu1–Eu3 at 6.18 Å and none of Eu2–Eu3 at 6.18 Å, −1.0; all of Eu1–Eu3 at 5.29 Å, none of Eu2–Eu3 at 5.37 Å, all of Eu1–Eu3 at 6.18 Å and none of Eu2–Eu3 at 6.18 Å, −0.8; parallel, 0. With the full k-points, and relaxed only where that promised a gain, this state lies 1.4 meV per Eu below parallel spins. Relaxing this order promised next to no gain, so its structure is the one to which the parallel start relaxed. The list leaves out further states, from −0.7 up.", "Band gap (vdW-DF3-opt2): none, or under 0.05 eV, as the valence and conduction bands touch or nearly do. The density of states at the Fermi level, averaged over about 0.1 eV, is 0.22 per eV per atom. Its spin polarisation is 17%, in favour of the spin of the positive moments. It isn't a half-metal: the spin of the positive moments has a gap of 1.61 eV, but the Fermi level lies 0.27 eV above it. But vdW-DF3-opt2 puts europium's filled 4f states too high, which often closes a gap, and makes what is said of the two spins unreliable. The electrons here nearly fill whole bands, so the real crystal may well be a semiconductor."], "on_the_method": {"caveats": ["The density of states at the Fermi level, averaged over about 0.1 eV, is 0.22 per eV per atom. Its spin polarisation is 17%, in favour of the spin of the positive moments. It isn't a half-metal: the spin of the positive moments has a gap of 1.61 eV, but the Fermi level lies 0.27 eV above it. But vdW-DF3-opt2 puts europium's filled 4f states too high, which often closes a gap, and makes what is said of the two spins unreliable."]}}, "run_times": {"this_calculation": ["The learned potential PET-OMat, first guess at the structure, which DFT may not use (56 atoms): 11 s on 4 vCPUs (AMD EPYC).", "VASP, vdW-DF3-opt2 single point, 12 runs (56 atoms, spin-polarised): from 17 min (4 k-points, light settings) to 2.1 h (3×3×3 k-mesh, light settings) on 32 vCPUs, summing to 13 h.", "The learned potential PET-OMat, finite-difference Hessian to precondition DFT's relaxation, 3 runs (56 atoms): 14 to 20 s each on 4 vCPUs (AMD EPYC), summing to 53 s.", "VASP, vdW-DF3-opt2 relaxation, 3 runs (56 atoms, 16 k-points, spin-polarised): from 99 min (3 steps) to 6.8 h (8 steps) on 32 vCPUs, summing to 11 h.", "VASP, vdW-DF3-opt2 single point with band energies (56 atoms, 32 k-points, bands at 60 k-points, spin-polarised): 6.3 h on 32 vCPUs (AMD EPYC).", "Together these used 978 vCPU-hours."]}}